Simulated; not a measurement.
{"formula": "Ba2P2TeO9", "space_group": "P-1", "property": "thermal expansion", "method": {"name": "the quasi-harmonic approximation to first order (Grüneisen's relation), by finite displacements in r²SCAN", "program": "The DFT code for the forces and stresses, with our own scripts for the phonons and their sums", "known_error": "In our test of r²SCAN on 31 insulators without moments, mostly simple and all bonded in three dimensions, the mean coefficient near 300 K was typically 9% from the measured one, and nine in ten were within 20%, while the seven whose axes were compared, all uniaxial, were typically 1 × 10⁻⁶/K off along an axis and 4 at worst, which a crystal that expands more may exceed."}, "notes": ["The phonons are frozen waves at 4 special wavevectors, in supercells of up to 56 atoms, with the crystal pulled and pushed by up to 0.8%.", "The modes and the stiffness are kept as at 0 K, so above 300 K a real crystal's coefficient usually rises further than these do.", "The full quasi-harmonic approximation, which lets the crystal soften as it swells, tends to overshoot in insulators. Here the full approximation takes each frequency as a straight line in the strain. In our test on seven cubic crystals, a fifth to a third of its rise over the first-order value came from that simplification.", "The listed modes are at the volume of 0 K, and their Grüneisen parameters are for pressure from all sides. A single mode's is less sure than a group's, above all at a low frequency.", "Left out are defects, melting and other changes of phase, and any anharmonicity beyond the modes' shift with strain.", "A mean coefficient is over the directions, and at one temperature unless a range is named. The bulk moduli are Reuss's bound. Those at 0 and 300 K are the static lattice's at those temperatures' volumes, so they have only the softening that comes from swelling. The modes are grouped by frequency, and their Grüneisen parameters are weighted by heat capacity. Those, the thermal pressures and any compliances are at the volume of 0 K with zero-point motion, and the mean coefficient is the thermal pressure over three times the modulus there.", "Wavevectors q are in the reciprocal axes of the conventional cell.", "The values leave out spin–orbit coupling.", "The remaining notes are on the crystal's structure and ground state.", "The gap in r²SCAN is typically 20 to 30% too narrow, by our tests."], "caution": "Some of these results are doubtful; see the notes after them.", "values": {"mean_linear_expansion_at_300_K_1e-6_per_K": 12.0, "expansion_by_axis_at_300_K_1e-6_per_K": {"a": 12.8, "b": 13.9, "c": 10.8}, "principal_expansions_at_300_K_1e-6_per_K": [6.9, 12.8, 16.4], "mean_linear_expansion_by_temperature_1e-6_per_K": {"100 K": 7.9, "200 K": 10.9, "300 K": 12.0, "400 K": 12.6, "500 K": 13.0, "700 K": 13.3, "1000 K": 13.6, "1300 K": null}, "mean_linear_expansion_from_300_to_1000_K_1e-6_per_K": 13.1, "fully_quasi_harmonic_expansion_at_300_K_1e-6_per_K": 12.8, "mean_gruneisen_parameter_at_300_K": 0.99, "mean_frequency_by_third_of_the_modes_cm-1": {"lowest": 109, "middle": 325, "highest": 823}, "gruneisen_parameter_by_third_of_the_modes": {"lowest": 1.4, "middle": 0.9, "highest": 0.2}, "part_of_mean_expansion_by_third_of_the_modes_1e-6_per_K": {"lowest": 7.5, "middle": 4.2, "highest": 0.4}, "thermal_pressure_at_300_K_MPa_per_K": 1.9, "zero_point_swelling_percent_of_volume": 0.72, "volume_at_300_K_Å3_per_atom": 15.62, "density_at_300_K_g_per_cm3": 4.62, "static_bulk_modulus_GPa": 54, "bulk_modulus_at_0_K_GPa": 52, "bulk_modulus_at_300_K_GPa": 51, "heat_capacity_at_constant_pressure_at_300_K_J_per_K_mol_atoms": 17.9, "specific_heat_at_300_K_J_per_g_K": 0.412, "calculated_wavevectors": [{"at": "q = (0, 0, 1/2)", "percent_of_zone": 25.0, "modes_as_cm-1_and_gruneisen_parameter": [[43, 0.6], [43, 0.6], [45, 0.8], [48, 1.0], [63, 1.6], [69, 0.5], [72, 1.4], [76, 1.3], [81, 1.6], [81, 2.6], [86, 2.1], [91, 1.6], [94, 1.2], [104, 0.9], [108, 1.1], [111, 1.1], [114, 1.6], [127, 0.9], [137, 1.1], [143, 2.7], [145, 1.1], [153, 1.3], [155, 1.0], [156, 1.4], [161, 1.9], [162, 1.5], [166, 1.0], [169, 2.4], [177, 1.51], [181, 1.27], [185, 1.81], [188, 1.93], [195, 1.82], [206, 1.13], [221, 0.98], [224, 1.3], [241, 0.97], [255, 0.67], [261, 0.87], [264, 0.85], [276, 0.81], [278, 0.8], [294, 0.66], [341, 0.56], [383, 0.37], [389, 0.68], [401, 0.54], [406, 0.68], [421, 1.11], [428, 0.57], [442, 0.38], [458, 0.39], [460, 0.37], [499, 0.63], [528, 0.07], [532, 0.09], [536, 0.13], [547, 0.21], [553, 0.23], [554, 0.15], [563, 0.13], [569, 0.16], [595, 0.01], [603, 0.31], [605, 0.22], [609, 0.25], [639, -0.22], [657, -0.06], [835, 0.46], [841, 0.51], [861, 0.43], [883, 0.32], [943, 0.21], [954, 0.22], [968, 0.32], [973, 0.32], [1045, 0.21], [1055, 0.22], [1059, 0.28], [1079, 0.27], [1092, 0.27], [1096, 0.29], [1162, 0.29], [1163, 0.28]]}, {"at": "q = (0, 1/2, 1/2)", "percent_of_zone": 25.0, "modes_as_cm-1_and_gruneisen_parameter": [[39, -0.3], [49, 1.0], [54, 0.9], [56, 0.7], [59, 0.8], [67, 1.3], [68, 1.7], [78, 0.0], [80, 1.9], [91, 1.1], [94, 1.7], [96, 0.4], [97, 1.5], [100, 1.8], [108, 2.0], [108, 1.6], [115, 0.8], [127, 1.8], [130, 0.8], [136, 2.0], [142, 1.6], [144, 1.6], [148, 1.6], [150, 2.1], [154, 1.4], [164, 1.4], [169, 1.4], [177, 2.18], [177, 1.43], [180, 1.86], [192, 1.09], [196, 1.34], [197, 1.84], [205, 1.25], [214, 1.13], [220, 1.05], [223, 1.43], [256, 0.9], [265, 0.41], [271, 0.71], [274, 1.22], [276, 0.78], [294, 0.63], [339, 0.49], [383, 0.35], [390, 0.83], [393, 0.39], [412, 0.76], [424, 1.09], [436, 0.38], [449, 0.67], [459, 0.39], [464, 0.47], [497, 0.36], [526, 0.09], [530, 0.05], [539, 0.23], [549, 0.21], [554, 0.15], [555, 0.21], [562, 0.16], [573, 0.14], [589, 0.03], [601, 0.31], [607, 0.3], [611, 0.2], [646, -0.26], [657, -0.05], [813, 0.51], [830, 0.45], [863, 0.45], [896, 0.29], [939, 0.21], [953, 0.28], [967, 0.33], [1002, 0.26], [1041, 0.21], [1045, 0.22], [1057, 0.3], [1064, 0.26], [1104, 0.28], [1110, 0.28], [1159, 0.29], [1161, 0.28]]}, {"at": "q = (1/2, 0, 1/2)", "percent_of_zone": 25.0, "modes_as_cm-1_and_gruneisen_parameter": [[41, 0.5], [52, 1.4], [54, 0.2], [61, 0.8], [70, 1.7], [72, 1.7], [74, 2.2], [75, 1.8], [79, 1.1], [84, 1.9], [87, 1.1], [98, 1.4], [102, 1.0], [108, 2.0], [111, 0.9], [114, 1.3], [125, 1.6], [131, 1.4], [131, 1.6], [139, 1.1], [145, 1.2], [147, 1.2], [153, 2.5], [157, 0.8], [160, 1.7], [162, 1.3], [166, 1.1], [173, 1.63], [174, 2.22], [179, 1.57], [187, 1.09], [187, 1.84], [196, 2.02], [211, 1.03], [212, 1.12], [219, 1.29], [224, 1.12], [256, 0.62], [264, 0.85], [268, 0.87], [278, 0.89], [284, 0.56], [288, 0.97], [334, 0.47], [380, 0.32], [391, 0.78], [394, 0.62], [395, 0.43], [404, 1.37], [428, 0.45], [437, 0.39], [448, 0.51], [460, 0.26], [498, 0.65], [526, 0.12], [527, 0.06], [531, 0.07], [548, 0.17], [550, 0.22], [558, 0.23], [562, 0.15], [568, 0.15], [594, -0.01], [607, 0.17], [612, 0.32], [614, 0.35], [650, -0.22], [658, -0.05], [815, 0.51], [843, 0.43], [862, 0.42], [883, 0.35], [943, 0.21], [953, 0.27], [970, 0.3], [970, 0.3], [1048, 0.28], [1054, 0.2], [1073, 0.19], [1078, 0.25], [1094, 0.32], [1099, 0.31], [1138, 0.28], [1176, 0.3]]}, {"at": "q = (1/2, 1/2, 1/2)", "percent_of_zone": 25.0, "modes_as_cm-1_and_gruneisen_parameter": [[51, -0.1], [64, 2.2], [64, 0.6], [71, 1.0], [71, 0.7], [76, 0.9], [79, 1.5], [83, 1.1], [85, 1.5], [86, 1.2], [89, 1.3], [91, 2.0], [103, 2.3], [104, 1.5], [106, 1.5], [116, 1.2], [117, 1.0], [126, 2.3], [132, 1.9], [135, 1.1], [140, 1.4], [142, 1.7], [154, 1.6], [154, 2.1], [157, 1.1], [161, 1.1], [164, 1.4], [172, 1.65], [176, 1.46], [182, 1.95], [189, 1.59], [189, 1.93], [199, 1.57], [202, 0.92], [211, 0.98], [224, 0.83], [227, 1.3], [264, 0.36], [265, 0.66], [269, 0.79], [276, 1.22], [279, 1.07], [294, 0.71], [339, 0.48], [380, 0.34], [387, 0.36], [394, 0.69], [395, 0.61], [411, 1.38], [441, 0.45], [445, 0.25], [448, 0.65], [454, 0.45], [496, 0.42], [525, 0.1], [531, 0.06], [533, 0.17], [549, 0.22], [551, 0.24], [558, 0.13], [562, 0.15], [569, 0.17], [593, 0.05], [607, 0.3], [611, 0.22], [613, 0.32], [653, -0.26], [658, -0.06], [820, 0.51], [821, 0.48], [862, 0.44], [903, 0.29], [938, 0.21], [953, 0.28], [965, 0.32], [994, 0.24], [1047, 0.22], [1047, 0.22], [1058, 0.31], [1073, 0.3], [1104, 0.25], [1111, 0.29], [1139, 0.28], [1171, 0.3]]}]}, "structure": {"cell": {"a": 6.955, "b": 7.407, "c": 8.934, "alpha": 76.84, "beta": 80.1, "gamma": 75.66}, "sites": [["Ba", "2i", 0.1027, 0.3834, 0.2434], ["Ba", "2i", 0.3673, 0.8052, 0.4173], ["P", "2i", 0.1381, 0.1213, 0.6463], ["P", "2i", 0.3775, 0.5193, 0.8172], ["Te", "2i", 0.3525, 0.8883, 0.9555], ["O", "2i", 0.0366, 0.7083, 0.3494], ["O", "2i", 0.0687, 0.9352, 0.6745], ["O", "2i", 0.199, 0.5261, 0.94], ["O", "2i", 0.2767, 0.1104, 0.7763], ["O", "2i", 0.2799, 0.149, 0.4942], ["O", "2i", 0.3302, 0.5211, 0.6568], ["O", "2i", 0.3792, 0.0726, 0.0998], ["O", "2i", 0.4476, 0.6544, 0.1439], ["O", "2i", 0.4688, 0.6999, 0.8051]], "relaxed_in": "r²SCAN", "starting_structure": "a calculated one from the Materials Project"}, "ground_state": {"method": "r²SCAN", "program": "dft", "energy_above_hull_meV_per_atom": 0, "magnetic_order": "none"}, "notes_on_the_results": {"notes": ["As a check, a set that samples the zone more coarsely (one special wavevector, in a supercell of 56 atoms) gives a mean coefficient of 12.2 × 10⁻⁶/K and a mean Grüneisen parameter of 1.01, both at 300 K. In one direction the two sets' coefficients differ by up to 1.6 × 10⁻⁶/K. Both sets were chosen by the learned potentials PET-OMAD and PET-MAD, which give 17.2 and 14.1 × 10⁻⁶/K for the mean coefficient at 300 K, on structures that the potentials relaxed and DFT didn't.", "By 1300 K its length in one direction has changed by over 1.7%, beyond which this first-order theory isn't trusted. At face value, and if the crystal stays solid, its mean coefficient is 13.7 × 10⁻⁶/K at 1300 K, which isn't counted as a result.", "In the coarser set of wavevectors, the Grüneisen parameters of the groups of modes differ by up to 0.03, and their mean frequencies by up to 1%.", "Modes with a negative Grüneisen parameter cancel under 1% of what the rest adds to the mean coefficient. In the coarser set that share is 0%.", "In so low a symmetry the expansion's principal directions needn't be the cell's axes. That of the lowest coefficient lies at 89° to a, 62° to b and 41° to c, and that of the highest at 84° to a, 35° to b and 52° to c. At the rate that holds at 300 K, α changes by −0.47°, β changes by 0.00° and γ changes by +0.06° for each 1000 K.", "In DFT the crystal has no imaginary mode at the wavevectors that were calculated for these numbers, near the volume that zero-point motion gives it. It is stable throughout the zone in the learned potentials PET-OMAD, PET-MAD and PET-OMat, on structures that the potentials relaxed and DFT didn't.", "A separate calculation of its harmonic spectrum, by frozen waves, found no imaginary mode at its own wavevectors."]}, "run_times": {"this_property": ["The learned potential PET-OMAD, relaxation, and quasi-harmonic phonons in supercells (28-atom unit cell): 6.1 min on 16 vCPUs (AMD EPYC).", "The learned potential PET-MAD, relaxation, and quasi-harmonic phonons in supercells (28-atom unit cell): 11 min on 16 vCPUs (AMD EPYC).", "The learned potential PET-OMat, relaxation, and quasi-harmonic phonons in supercells (28-atom unit cell): 7.8 min on 16 vCPUs (AMD EPYC).", "r²SCAN single point, 2158 runs: from 7 s (28 atoms, 60 k-points) to 72 s (56 atoms, 18 k-points) on 16 vCPUs, summing to 17 h.", "Together these used 271 vCPU-hours."]}}